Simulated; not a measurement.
{"formula": "TlTaPS5", "space_group": "C2/m", "property": "relaxed structure and formation energy", "method": {"name": "r²SCAN+rVV10", "program": "our DFT code"}, "notes": ["A learned potential took the relaxation's first steps, and DFT finished it. No distortion of lower symmetry was looked for, except any that an order of spins or orbitals brings, so the crystal may be unstable against one.", "The values with spin–orbit coupling rest on a further run, with no atom moved. All the others leave it out. In our tests on six compounds, our DFT code and VASP differed by 0.01 eV per atom on average in the coupling's effect on the formation energy.", "The hull is built from a list of measured and predicted phases of these elements, in the same method. Most of those were relaxed by a learned potential and then loosely by DFT, which in a few left the potential's cell as it was.", "In our tests the cohesive energies of 22 transition metals missed by 0.4 eV per atom on average, and a compound carries its elements' errors in proportion.", "Without spin–orbit coupling, which lowers free atoms of Tl, Pb, Bi and Po, the cohesive energy is too high.", "A label such as S1 counts that element's sites, in the structure's order.", "Our list of phases has no other structure of this formula, so none was compared.", "Without spin–orbit coupling, a narrow gap in r²SCAN+rVV10 of a compound of Sb, Te, Hg or Tl can be too wide as well as too narrow."], "caution": "Some of these results are doubtful; see the notes after them.", "values": {"formation_energy_eV_per_atom": -0.702, "energy_above_hull_meV_per_atom": 13, "cohesive_energy_eV_per_atom": 4.4, "band_gap_eV": 0.52, "gap_is_direct": false, "least_direct_gap_eV": 0.59, "density_g_per_cm3": 4.93, "volume_Å3_per_atom": 24.27, "magnetic_order": "none", "formation_energy_with_spin_orbit_eV_per_atom": -0.679, "band_gap_with_spin_orbit_eV": 0.51, "least_direct_gap_with_spin_orbit_eV": 0.57, "dimensions_of_bonding": 3, "is_polar": false, "nearest_neighbours_Å": {"P–S": 1.98, "Ta–S": 2.35, "Tl–S": 3.18}, "neighbours": {"Tl": "8 S at 3.18 to 3.60 Å [2 more S at 4.29 Å]", "Ta": "6 S (2 at 2.35, 2 at 2.48 and 2 at 2.70 Å) and 1 Ta at 2.81 Å [TaS₆ octahedron, uneven bonds, angles 78 to 107°]", "P": "4 S (1 at 1.98 and 3 at 2.07 Å)", "S1": "2 Ta at 2.35 Å (73° apart) and 1 Tl at 3.31 Å", "S2": "1 P at 1.98 Å and 4 Tl (1 at 3.18, 1 at 3.27 and 2 at 3.51 Å)", "S3": "1 P at 2.07 Å, 2 Ta at 2.70 Å and 1 Tl at 3.60 Å", "S4": "1 P at 2.07 Å, 1 Ta at 2.48 Å (P–S–Ta 91°) and 1 Tl at 3.29 Å"}, "shortest_distances_of_other_pairs_Å": {"Tl–P": 3.85}, "lowest_mixture_of_other_formulas": [{"formula": "Tl2P2S6", "space_group": "Immm", "share_of_atoms": 0.625, "formation_energy_eV_per_atom": -0.418, "structure_is_from": "the Materials Project"}, {"formula": "TaS2", "space_group": "P6_3/mmc", "share_of_atoms": 0.375, "formation_energy_eV_per_atom": -1.209, "structure_is_from": "the Materials Project"}], "energy_above_that_mixture_meV_per_atom": 13}, "structure": {"cell": {"a": 17.836, "b": 6.95, "c": 6.377, "beta": 100.74}, "sites": [["Tl", "4i", 0.2252, 0, 0.2139], ["Ta", "4g", 0, 0.2023, 0], ["P", "4i", 0.367, 0, 0.7781], ["S", "4i", 0.074, 0, 0.8246], ["S", "4i", 0.2539, 0, 0.7215], ["S", "4i", 0.4155, 0, 0.099], ["S", "8j", 0.087, 0.2616, 0.3446]], "relaxed_in": "r²SCAN+rVV10", "before_relaxation": {"source": "a guess, made by putting other elements into another crystal's structure, and relaxing or resizing it with learned potentials", "space_group": "C2/m", "cell": {"a": 18.221, "b": 7.007, "c": 6.543, "beta": 101.57}, "sites": [["Tl", "4i", 0.2224, 0, 0.2085], ["Ta", "4g", 0, 0.204, 0], ["P", "4i", 0.3671, 0, 0.7775], ["S", "4i", 0.074, 0, 0.8398], ["S", "4i", 0.2559, 0, 0.7158], ["S", "4i", 0.4158, 0, 0.0901], ["S", "8j", 0.0878, 0.2632, 0.3372]]}}, "notes_on_the_results": {"notes": ["With a gap as narrow as this crystal's, r²SCAN+rVV10 can put the wrong valley lowest, as it does in Ge.", "Through its 8 S, Tl shares edges with 4 Tl, 2 Ta and 3 P, and corners with 4 Tl, 2 Ta and 1 P. Through its 6 S, Ta shares edges with 2 Tl, 2 Ta and 2 P, and corners with 2 Tl. Through its 4 S, P shares edges with 3 Tl and 2 Ta, and a corner with 1 Tl.", "The formation energy is relative to hcp Tl, bcc Ta, black P (measured enthalpies usually start from red P or else from white P, which lies higher) and orthorhombic S₈.", "The relaxed crystal is itself among the listed phases, one built by analogy with a form of TlTiPS₅.", "No moments survive from a start with parallel spins.", "The band gap is indirect, from the zone-boundary point k = (0.5, 0.5, −0.5) to Γ. The least direct gap lies at Γ. Here k is in the reciprocal axes of the conventional cell.", "Spin–orbit coupling changes the gap by at most a third, and on average narrows the direct gaps by under a third of the least one, so the bands are taken not to be inverted by it."], "on_the_method": {"known_error": "On compounds with a large volume per atom in our tests, it missed measured formation enthalpies by 0.06 eV per atom and volumes by 1.7% on average. Its competing phases and elements may have used any of our builds. Put on one zero, their energies agreed within 0.13 meV per atom in nine of ten, but about one magnetic run in fifty ended in another state."}}, "run_times": {"relaxation_and_ground_state": ["The learned potential PET-MAD, first guess at the structure, which DFT may not use (16 atoms): 10 s on 4 vCPUs (AMD EPYC).", "Our DFT code, r²SCAN+rVV10 single point, 2 runs (16 atoms): 15 s (32 k-points) and 24 s (24 k-points, spin-polarised) on 4 vCPUs (Intel Xeon).", "Our DFT code, r²SCAN+rVV10 single point (16 atoms, 120 k-points): 11 s on 16 vCPUs (Intel Xeon).", "Our DFT code, r²SCAN+rVV10 relaxation, 2 runs (16 atoms): 16 s (120 k-points, 2 steps) and 29 s (48 k-points, 10 steps) on 16 vCPUs (Intel Xeon).", "Our DFT code, r²SCAN+rVV10 single point with band energies, 3 runs (16 atoms, 60 k-points): from 10 s (bands at 27 k-points) to 20 s (bands at 124 k-points) on 16 vCPUs (Intel Xeon), summing to 43 s.", "Our DFT code, r²SCAN+rVV10+SOC single point with band energies, 2 runs (16 atoms, 32 k-points): 18 s (bands at 12 k-points) and 28 s (with a search for the band edges over many further k-points) on 16 vCPUs (Intel Xeon).", "Together these used 42 vCPU-minutes."]}}